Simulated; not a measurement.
{"formula": "BaSeF", "space_group": "C2/m", "property": "electric field gradients and quadrupole couplings", "method": {"name": "r²SCAN+rVV10", "program": "dft", "known_error": "In our tests on 74 crystals, 83 quadrupole couplings of various elements lay typically 10% from the measured ones, and within 25% four times in five, though small ones can be far off."}, "notes": ["The gradients are for atoms at rest. Vzz is the tensor's principal value of largest size. A coupling is the size of eQVzz/h, for the isotope's tabulated quadrupole moment Q (Stone, IAEA, INDC(NDS)-0833, 2021).", "The remaining notes are on the crystal's structure and ground state.", "The gap in r²SCAN+rVV10 is typically 20 to 30% too narrow, by our tests."], "values": {"sites": {"Ba": {"Vzz_1e21_V_per_m2": 6.57, "asymmetry": 0.63, "Vzz_axis": "at 44° to its shortest bond (to F)", "isotope": "137Ba", "quadrupole_coupling_size_MHz": 37.5, "highest_NQR_line_MHz": 19.9}, "Se": {"Vzz_1e21_V_per_m2": 61.0, "asymmetry": 0.1}, "F": {"Vzz_1e21_V_per_m2": -0.53, "asymmetry": 0.03}}}, "structure": {"cell": {"a": 6.274, "b": 6.371, "c": 7.452, "beta": 103.78}, "sites": [["Ba", "4i", 0.2072, 0, 0.8008], ["Se", "4i", 0.348, 0, 0.3702], ["F", "4g", 0, 0.2379, 0]], "relaxed_in": "r²SCAN+rVV10", "starting_structure": "a calculated one from the Alexandria database"}, "ground_state": {"method": "r²SCAN+rVV10", "program": "dft", "energy_above_hull_meV_per_atom": 0, "magnetic_order": "none"}, "notes_on_the_results": {"notes": ["The remaining notes are on the crystal's structure and ground state.", "The crystal's relaxation began in space group P-1 with 6 atoms in the primitive cell, and ended within 0.03 Å of the higher symmetry of space group C2/m."]}, "run_times": {"this_property": ["r²SCAN+rVV10 single point with electric field gradients (6 atoms, 280 k-points): 7 s on 16 vCPUs (AMD EPYC)."]}}